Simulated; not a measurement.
{"formula": "Na7In3Se8", "space_group": "P-1", "property": "electric field gradients and quadrupole couplings", "method": {"name": "r²SCAN+rVV10", "program": "dft", "known_error": "In our tests on 74 crystals, 83 quadrupole couplings of various elements lay typically 10% from the measured ones, and within 25% four times in five, though small ones can be far off."}, "notes": ["The gradients are for atoms at rest. Vzz is the tensor's principal value of largest size. A coupling is the size of eQVzz/h, for the isotope's tabulated quadrupole moment Q (Stone, IAEA, INDC(NDS)-0833, 2021). A site's number counts its element's sites in the structure's order.", "Spin–orbit coupling is left out, which can move the gradients at and beside In. In our tests it moved some heavy elements' by next to nothing, and Bi's in Bi₂Se₃ by over half.", "The remaining notes are on the crystal's structure and ground state.", "The gap in r²SCAN+rVV10 is typically 20 to 30% too narrow, by our tests."], "caution": "Some of these results are doubtful; see the notes after them.", "values": {"sites": {"Na1": {"Vzz_1e21_V_per_m2": 0.85, "asymmetry": 0.63, "isotope": "23Na", "quadrupole_coupling_size_MHz": 2.14, "highest_NQR_line_MHz": 1.14}, "Na2": {"Vzz_1e21_V_per_m2": 0.88, "asymmetry": 0.58, "isotope": "23Na", "quadrupole_coupling_size_MHz": 2.2, "highest_NQR_line_MHz": 1.16}, "Na3": {"Vzz_1e21_V_per_m2": -1.45, "asymmetry": 0.13, "isotope": "23Na", "quadrupole_coupling_size_MHz": 3.66, "highest_NQR_line_MHz": 1.83}, "Na4": {"Vzz_1e21_V_per_m2": -0.7, "asymmetry": 0.51, "isotope": "23Na", "quadrupole_coupling_size_MHz": 1.77, "highest_NQR_line_MHz": 0.923}, "Na5": {"Vzz_1e21_V_per_m2": -0.36, "asymmetry": 0.5, "isotope": "23Na", "quadrupole_coupling_size_MHz": 0.912, "highest_NQR_line_MHz": 0.474}, "Na6": {"Vzz_1e21_V_per_m2": -0.78, "asymmetry": 0.72, "isotope": "23Na", "quadrupole_coupling_size_MHz": 1.96, "highest_NQR_line_MHz": 1.06}, "Na7": {"Vzz_1e21_V_per_m2": -0.27, "asymmetry": 0.71, "isotope": "23Na", "quadrupole_coupling_size_MHz": 0.687, "highest_NQR_line_MHz": 0.371}, "In1": {"Vzz_1e21_V_per_m2": -6.35, "asymmetry": 0.69, "Vzz_axis": "towards a neighbouring Se", "isotope": "115In", "quadrupole_coupling_size_MHz": 119, "highest_NQR_line_MHz": 19.0}, "In2": {"Vzz_1e21_V_per_m2": -5.96, "asymmetry": 0.63, "Vzz_axis": "towards a neighbouring Se", "isotope": "115In", "quadrupole_coupling_size_MHz": 111, "highest_NQR_line_MHz": 17.9}, "In3": {"Vzz_1e21_V_per_m2": -9.06, "asymmetry": 0.95, "Vzz_axis": "at 32° to its shortest bond (to Se)", "isotope": "115In", "quadrupole_coupling_size_MHz": 169, "highest_NQR_line_MHz": 26.0}, "Se1": {"Vzz_1e21_V_per_m2": 26.8, "asymmetry": 0.08}, "Se2": {"Vzz_1e21_V_per_m2": 26.7, "asymmetry": 0.08}, "Se3": {"Vzz_1e21_V_per_m2": -20.3, "asymmetry": 0.77}, "Se4": {"Vzz_1e21_V_per_m2": 26.8, "asymmetry": 0.1}, "Se5": {"Vzz_1e21_V_per_m2": -21.2, "asymmetry": 0.68}, "Se6": {"Vzz_1e21_V_per_m2": 23.9, "asymmetry": 0.02}, "Se7": {"Vzz_1e21_V_per_m2": -22.0, "asymmetry": 0.41}, "Se8": {"Vzz_1e21_V_per_m2": -22.2, "asymmetry": 0.35}}}, "structure": {"cell": {"a": 6.619, "b": 10.401, "c": 13.484, "alpha": 91.66, "beta": 90.17, "gamma": 90.33}, "sites": [["Na", "2i", 0.0163, 0.3771, 0.134], ["Na", "2i", 0.0215, 0.1401, 0.3762], ["Na", "2i", 0.2201, 0.89, 0.2263], ["Na", "2i", 0.2324, 0.3855, 0.7342], ["Na", "2i", 0.249, 0.6371, 0.4801], ["Na", "2i", 0.2421, 0.129, 0.983], ["Na", "2i", 0.3499, 0.3732, 0.3214], ["In", "2i", 0.3626, 0.6179, 0.0662], ["In", "2i", 0.3643, 0.1128, 0.5737], ["In", "2i", 0.372, 0.8447, 0.8055], ["Se", "2i", 0.2272, 0.6615, 0.6962], ["Se", "2i", 0.2393, 0.6148, 0.2444], ["Se", "2i", 0.242, 0.8344, 0.9924], ["Se", "2i", 0.2432, 0.3337, 0.5228], ["Se", "2i", 0.247, 0.0774, 0.7567], ["Se", "2i", 0.2458, 0.1572, 0.1931], ["Se", "2i", 0.2465, 0.9222, 0.4525], ["Se", "2i", 0.2472, 0.4185, 0.9532]], "relaxed_in": "r²SCAN+rVV10", "starting_structure": "a measured one from the Crystallography Open Database"}, "ground_state": {"method": "r²SCAN+rVV10", "program": "dft", "energy_above_hull_meV_per_atom": 1, "magnetic_order": "none"}, "notes_on_the_results": {"notes": ["By Löwdin's projections, In1's p orbital along the axis of Vzz holds 0.55 electrons, and the two across it 0.55 each on average; In2's p orbital along the axis of Vzz holds 0.55 electrons, and the two across it 0.54 each on average; In3's p orbital along the axis of Vzz holds 0.59 electrons, and the two across it 0.54 each on average. These counts move charge from anions to cations, so they compare only between sites with like neighbours, and to about 0.03 electron. In our tests an imbalance of under 0.2 electron followed the gradient poorly.", "Where the asymmetry is near 1, Vzz's sign and axis say little."]}, "run_times": {"this_property": ["r²SCAN+rVV10 single point with electric field gradients (36 atoms, 48 k-points): 39 s on 16 vCPUs (AMD EPYC).", "r²SCAN+rVV10 single point (36 atoms, 48 k-points): 72 s on 16 vCPUs (AMD EPYC).", "Together these used 30 vCPU-minutes."]}}